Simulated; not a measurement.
{"formula": "LaVSn3", "space_group": "P6_3/mmc", "property": "optical response and colour of a metal", "method": {"name": "r²SCAN", "program": "dft", "known_error": "In our tests on 21 metals, its reflectance near 633 nm missed the measured one by 4 percentage points in the median, but by 19 to 28 in copper, TiN and AuAl₂, and in an earlier test by 38 in VN."}, "notes": ["The spectrum is that of independent particles, without local fields or spin–orbit coupling. The free electrons' damping isn't calculated, but taken as 0.1 eV. The transitions between bands are smeared by 0.1 eV, and their lifetimes, which would smooth peaks and dips, are left out.", "A reflectance is a flat surface's at normal incidence, and the colour is that of its mirror reflection in daylight. They and ε are means over polarisations. The film is free-standing and has that mean ε, and the sunlight is AM1.5G. The sphere is far smaller than the wavelength, and a value for a range is a mean over photon energy. The dip is the lowest clear local minimum from 390 to 750 nm, and its place is only rough.", "These are the figures of the magnetic order that is given, and can change much with that order. The plasma energy and colour can be far off if the moments are false. r²SCAN misplaces the f levels of La, so the transitions from or to them are unreliable.", "The remaining notes are on the crystal's structure and ground state.", "r²SCAN can give a metal moments that are too large, or that the real one lacks, and can choose the wrong order."], "caution": "Some of these results are doubtful; see the notes after them.", "values": {"unscreened_plasma_energy_of_free_electrons_eV": null, "polarisation_of_plasmon_and_onset": "none, as they are those of the mean ε", "lowest_plasmon_eV": null, "interband_onset_eV": null, "reflectance_percent": {"450 nm": 54, "550 nm": 60, "633 nm": 59, "650 nm": 59}, "permittivity_at_633_nm": {"ε1": 4.7, "ε2": 32}, "dip_in_reflectance": {"wavelength_nm": 580, "reflectance_percent": 57}, "interband_ε2": {"0.5 eV": 12, "0.75 eV": 7.9, "1 eV": 24, "1.25 eV": 43, "1.5 eV": 36, "2 eV": 31, "3 eV": 18, "5 eV": 8.5}, "colour_CIELAB": {"L*": 81, "a*": -4, "b*": 3, "C*": 5}, "sunlight_absorbed_by_an_opaque_piece_percent": 42, "daylight_through_a_10_nm_film_percent": 14, "width_of_hyperbolic_range_eV": 0.0, "absorption_of_a_small_sphere_in_water_um2_per_um3": {"400 to 700 nm": 11, "700 to 1350 nm": 2.3}, "mean_interband_ε2_from_800_to_2500_nm": 24}, "structure": {"cell": {"a": 6.883, "c": 6.096}, "sites": [["La", "2c", "1/3", "2/3", 0.25], ["V", "2a", 0, 0, 0], ["Sn", "6h", 0.8085, 0.617, 0.25]], "relaxed_in": "r²SCAN", "starting_structure": "a guess, made by putting other elements into another crystal's structure, and relaxing or resizing it with learned potentials"}, "ground_state": {"method": "r²SCAN", "program": "dft", "energy_above_hull_meV_per_atom": 33, "magnetic_order": "antiferromagnetic"}, "notes_on_the_results": {"notes": ["In this method it is a semimetal, whose few free carriers depend on how the Fermi level is smeared. Their plasma energy comes out about 0.8 eV (0.8 across c and 0.7 along c), which is too rough to count as a value, and the plasmon gets none either.", "Up to 8 eV, the mean ε₂ of the transitions between bands has a local peak of 43 at 1.3 eV. It is already over 1 at 0.3 eV, the lowest energy that is looked at, so no onset is given.", "At 633 nm, depending on the polarisation, it reflects 58% across c and 61% along c, a contrast of 3 points.", "The absorption of a small sphere of it in water has no strong, clear peak between 0.5 and 5 eV, but rises to 62 μm² per μm³ by 5 eV. The sphere's plasmon needs ε₁ near −3.5 and a small ε₂.", "From 3.51 eV to 3.62 eV, ε₁ is negative for one polarisation and positive for another, and that is the widest of several such stretches. But to count as hyperbolic it has to be larger in size than ε₂ in both, and no such range is 0.05 eV wide. Within that stretch it comes nearest at 3.56 eV, where ε is 0.27 + 16i across c and −3.3 + 12i along c."]}, "run_times": {"this_property": ["r²SCAN single point with independent-particle optics (10 atoms, 392 k-points, 171 bands, k·p interpolation between the k-points, spin-polarised): 73 s on 16 vCPUs (Intel Xeon)."]}}